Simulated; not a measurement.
{"formula": "Ag2S2O7", "space_group": "P-1", "property": "effective masses", "method": {"name": "r²SCAN without spin–orbit coupling or phonons, as the bare bands' conductivity masses, averaged over each edge's carriers at 300 K", "program": "The DFT code and BoltzTraP2 26.3.1", "known_error": "We have no test on bands as narrow as its holes', whose masses depend strongly on the functional, and whose real carriers often hop as small polarons, while in our tests the electrons' masses of 12 semiconductors were 8% off HSE06's."}, "notes": ["A carrier's mass is the harmonic mean over directions.", "The distance to the next band is the least at one k-point, among the states within 0.1 eV of the edge.", "Coordinates of k are in the reciprocal axes of the conventional cell.", "The remaining notes are on the crystal's structure and ground state.", "A crystal with this formula and space group has been made, but this one began from another, predicted structure, and needn't have the same arrangement of atoms.", "r²SCAN puts Cu's and Ag's filled d levels too high, so such a compound's gap is typically 0.8 to 1.5 eV too narrow, and can close."], "structure": {"cell": {"a": 6.909, "b": 6.994, "c": 6.954, "alpha": 83.54, "beta": 61.82, "gamma": 84.84}, "sites": [["Ag", "2i", 0.1288, 0.1788, 0.2358], ["Ag", "2i", 0.2657, 0.3603, 0.6991], ["S", "2i", 0.2355, 0.6666, 0.2477], ["S", "2i", 0.3606, 0.8484, 0.8064], ["O", "2i", 0.1061, 0.5267, 0.222], ["O", "2i", 0.1028, 0.8354, 0.3484], ["O", "2i", 0.2119, 0.7239, 0.7922], ["O", "2i", 0.2635, 0.0359, 0.8821], ["O", "2i", 0.3766, 0.5826, 0.3388], ["O", "2i", 0.418, 0.7402, 0.0024], ["O", "2i", 0.4191, 0.1485, 0.3744]], "relaxed_in": "r²SCAN", "starting_structure": "a calculated one from the Alexandria database"}, "values": {"electron_mass_mₑ": 0.51, "electron_masses_by_direction_mₑ": {"at 13° from the normal to the ab plane": 0.55, "across that direction": 0.49}, "electron_density_of_states_mass_mₑ": 0.5, "effective_density_of_conduction_states_at_300_K_per_cm3": 9e+18, "conduction_bottom_at": "Γ", "distance_to_the_next_conduction_band_eV": 2.06, "hole_mass_mₑ": 3.0, "hole_masses_by_direction_mₑ": {"at 13° from b": 2.0, "at 16° from a": 2.2, "at 7° from the normal to the ab plane": 19}, "hole_density_of_states_mass_mₑ": 3.6, "effective_density_of_valence_states_at_300_K_per_cm3": 1.7e+20, "valence_top_at": "zone-boundary point k = (0.5, 0.5, 0)", "distance_to_the_next_valence_band_eV": 0.04}, "ground_state": {"method": "r²SCAN", "program": "dft", "energy_above_hull_meV_per_atom": 0, "magnetic_order": "none"}, "run_times": {"this_property": ["r²SCAN single point with band energies, 5 runs (22 atoms, 36 k-points): from 13 s (bands at 92 k-points) to 23 s (bands at 308 k-points) on 16 vCPUs (AMD EPYC), summing to 93 s.", "BoltzTraP2, band interpolation and Boltzmann transport (22 atoms, 6 bands, 624 irreducible k-points): 11 s on 4 vCPUs (AMD EPYC).", "Together these used 26 vCPU-minutes."]}}